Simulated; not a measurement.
{"formula": "Ba6PtO5", "space_group": "C2/m", "property": "band gap under pressure", "method": {"name": "r²SCAN, from cells of slightly less and more volume with the shape and atoms relaxed, at 0 K", "program": "dft", "known_error": "In our tests of r²SCAN on nine mostly stiff crystals without moments, the gap's dE/d ln V was on average 1.0 eV from the measured one and its dE/dP 7 meV per GPa, though a soft crystal's error per GPa can be many times that."}, "notes": ["The slopes leave out spin–orbit coupling, which can change them.", "The remaining notes are on the crystal's structure and ground state.", "In our tests on compounds of Rh, Ir, Pd, Pt or Au with oxygen or a halogen, the gap in r²SCAN was typically 30 to 50% narrower than HSE06's, which may itself be too wide."], "structure": {"cell": {"a": 6.993, "b": 12.107, "c": 6.947, "beta": 109.67}, "sites": [["Ba", "4i", 0.2634, 0, 0.7237], ["Ba", "8j", 0.2296, 0.3194, 0.7489], ["Pt", "2a", 0, 0, 0], ["O", "2d", 0, 0.5, 0.5], ["O", "4g", 0, 0.3308, 0], ["O", "4h", 0, 0.1686, 0.5]], "relaxed_in": "r²SCAN", "starting_structure": "a calculated one from the Alexandria database"}, "values": {"gap_slope_with_pressure_meV_per_GPa": -29.1, "gap_slope_with_log_volume_eV": 1.88, "least_direct_gap_slope_with_log_volume_eV": 1.76, "hydrostatic_bulk_modulus_GPa": 64.4}, "ground_state": {"method": "r²SCAN", "program": "dft", "energy_above_hull_meV_per_atom": 86, "band_gap_eV": 2.51, "band_gap_with_spin_orbit_eV": 2.44, "magnetic_order": "none"}, "notes_on_the_results": {"notes": ["With 2% less and more volume (steps of 0.02 in ln V), and the shape and atoms relaxed, the pressure changes by +1.35 and −1.23 GPa, which is a bulk modulus of 64.4 GPa. Each 1% of volume changes a by 0.32%, b by 0.35% and c by 0.32%, and the angles too.", "The r²SCAN gap changes by −40 meV when squeezed and by +35 meV when stretched, so dE/d ln V is 1.88 eV and dE/dP is −29.1 meV per GPa.", "The least direct gap changes by −38 meV when squeezed and by +32 meV when stretched, so its dE/d ln V is 1.76 eV and its dE/dP is −27.3 meV per GPa."]}, "run_times": {"this_property": ["r²SCAN relaxation in a fixed cell, 7 runs (12 atoms, 135 k-points): from 7 s (1 step) to 19 s (2 steps) on 16 vCPUs, summing to 80 s.", "r²SCAN single point with band energies, 3 runs (12 atoms, 36 k-points, bands at 47 k-points): 17 to 18 s each on 4 vCPUs (Intel Xeon), summing to 52 s.", "Together these used 25 vCPU-minutes."]}}